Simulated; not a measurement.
{"material": "amorphous SiO₂/largely crystalline HfO₂ with an oxide layer of 75% Ta and 25% Mg", "family": "dipole layers between amorphous silica and largely crystalline hafnia", "design": {"dopant": "Mg", "codopant": "Ta", "share": 75}, "added_cations_1e14_per_cm2": {"Mg": 1.81, "Ta": 5.44}, "method": "Learned potentials made this structure. NEP89 quenched the two films, and PET-MAD relaxed them, and then, with every mass set to 25 u, melted the middle of the stack at 5000 K, held it at 3200 K for 4.5 ps, cooled it to 1400 K in 9 ps and then to 100 K, and relaxed it. r²SCAN at 500 eV (PAW, Γ point, dipole correction) then relaxed it for up to 12 steps, towards 0.12 eV/Å. Atoms tagged 0 stayed where the potentials put them, and those tagged 2 moved as one body. The undoped stacks' and crystalline oxides' values were calculated beforehand in the DFT code, with the same PAW files. A threshold shift is the vacuum step of a blank, which is the same stack with a layer of HfO₂, less this stack's.", "check_against_measurements": "This method missed its check: for six elements, differences between mean shifts were 0.32 V off, where 0.25 was allowed and predicting no change gives 0.44. That supports a large change's direction, and not its size. The other quantities are unchecked.", "limits": "There is no silicon channel, gate metal or fixed charge, and the layer was put at the interface by hand. The potentials have no explicit long-range electrostatics. PET-MAD's energies favour large dipoles more than r²SCAN's do, so it probably exaggerates differences between layers. The slab's free faces can set its gap. The melt's height is fixed by an assumed volume for each oxide, which the added thickness mostly repeats.", "note": "This is one small glass. Its step scatters from glass to glass by 0.6 to 1.2 V, depending on the layer, so only the mean of many is a prediction. A state's shares are as the DFT code divides it among the atoms, and another division would give other shares.", "zero_of_the_shifts": "The blank only adds HfO₂ to HfO₂, which should shift nothing, yet its vacuum step lies 0.26 ± 0.05 V from that of the stack with no layer, for an unknown cause. So the zero of these shifts is unsure by about that much, and those from the blank were mostly more negative than the measured ones. This layer's mean shift is negative from the blank and positive from the stack with no layer, so the calculation doesn't show which way it moves a threshold.", "threshold_shift_of_all_cells_V": {"mean": -0.148, "standard_error": 0.067, "cells": 127, "mean_from_the_stack_with_no_layer": 0.116}, "r2SCAN": {"vacuum_step_hafnia_less_silica_eV": -2.319, "slab_gap_eV": 3.639, "highest_filled_state_shares": {"O": 0.96, "Si": 0.03, "Hf": 0.0, "Ta": 0.01, "Mg": 0.0}, "lowest_empty_state_shares": {"O": 0.35, "Si": 0.0, "Hf": 0.08, "Ta": 0.57, "Mg": 0.0}, "threshold_shift_V": 0.674, "largest_force_left_eV_per_angstrom": 0.075, "dopants": {"Mg": {"effective_coordination_number": 4.53, "oxygen_bond_angstrom": 2.019, "share_of_its_oxygens_on_Si": 0.0, "share_of_its_oxygens_on_Hf": 0.9}, "Ta": {"effective_coordination_number": 4.94, "oxygen_bond_angstrom": 1.934, "share_of_its_oxygens_on_Si": 0.31, "share_of_its_oxygens_on_Hf": 0.46}}, "Si_O_Si_bridges": 44, "oxygens_on_one_Si": 8, "O_O_bonds": 0}, "structure_from_the_learned_potentials": {"cell_angstrom": [10.5, 10.5, 29.0], "elements": "O O O O O O Si Si Si O O O Si O Si Si Si Si O O O O O Si O O O Si O O Si O O O Si O O O Si O O Si O O O O O Si Si O Si O O O O O Si O O Si O Si O Si Si Si O O Si O O O O Hf Hf O Hf Hf O O Hf O O O Hf O O O O O O O Hf O Hf O O O O O Hf Hf O O O Hf Hf Hf O Hf O Hf O O O Hf O Hf O O O O O Hf O O O O O Hf O O Hf O Hf O O O Hf O O Hf Hf O O O O O Ta O O O Ta O O Ta Mg Ta O Mg O O Ta O Ta O O O O", "tags": "1100110000001101000110000111010110110110110000010000101110000101010101111222211212222121212221212122212221121111211212122121111222121111111122121111111111111111111111111", "positions_angstrom": [[0.673, 5.187, 11.668], [3.002, 5.058, 10.288], [2.245, 6.961, 5.788], [9.739, 0.756, 5.001], [0.105, 1.205, 10.451], [7.238, 10.118, 9.696], [4.377, 3.445, 6.569], [8.325, 4.834, 6.35], [2.793, 5.748, 6.716], [3.972, 4.904, 5.937], [1.731, 2.239, 8.64], [9.006, 8.667, 5.329], [4.95, 0.028, 12.003], [4.046, 9.28, 12.52], [6.05, 4.673, 8.578], [7.682, 0.163, 11.153], [5.438, 9.182, 6.406], [8.047, 7.608, 6.126], [8.058, 1.578, 6.772], [1.919, 2.906, 11.211], [3.736, 7.438, 10.724], [2.16, 9.079, 7.539], [0.265, 2.458, 6.578], [9.608, 6.411, 8.361], [4.755, 3.789, 8.13], [7.018, 3.847, 9.582], [2.574, 7.122, 13.256], [0.076, 10.195, 10.958], [3.973, 8.956, 5.73], [8.596, 4.245, 11.633], [6.451, 1.424, 6.65], [7.825, 1.779, 11.112], [6.103, 4.753, 14.319], [10.213, 9.863, 7.208], [9.854, 4.809, 10.795], [10.351, 3.665, 9.749], [1.187, 9.284, 5.131], [5.444, 5.951, 9.361], [5.479, 6.22, 14.415], [9.506, 5.06, 7.462], [9.401, 6.096, 9.92], [2.158, 4.477, 11.554], [5.422, 9.258, 8.049], [1.712, 4.614, 7.188], [3.032, 2.526, 6.456], [6.487, 8.022, 5.999], [5.645, 2.652, 5.938], [3.852, 6.266, 9.59], [9.346, 2.083, 5.912], [3.34, 6.514, 8.029], [2.411, 8.58, 6.003], [6.914, 4.845, 7.196], [6.553, 10.212, 12.227], [8.411, 7.38, 7.735], [0.611, 9.315, 9.731], [9.068, 9.89, 11.444], [0.928, 2.488, 10.007], [0.404, 7.352, 8.132], [8.251, 6.157, 5.413], [1.647, 2.975, 7.21], [6.047, 0.08, 5.846], [3.832, 7.669, 12.362], [5.942, 1.275, 8.183], [7.33, 3.339, 11.094], [10.173, 9.781, 5.587], [5.774, 10.444, 9.092], [8.738, 3.546, 5.428], [4.768, 0.163, 10.355], [0.667, 8.96, 8.152], [6.038, 3.499, 12.009], [0.913, 10.082, 12.36], [5.147, 6.9, 12.972], [1.229, 6.929, 15.52], [2.1, 4.415, 22.466], [9.097, 4.409, 22.472], [0.348, 0.273, 22.175], [0.354, 6.998, 23.568], [7.314, 7.852, 19.974], [4.063, 6.01, 15.248], [7.351, 5.524, 22.188], [9.102, 0.064, 18.739], [7.351, 0.275, 22.182], [5.603, 5.855, 23.999], [0.333, 2.995, 21.984], [3.85, 1.745, 23.567], [9.036, 6.854, 19.75], [2.098, 0.605, 23.985], [0.501, 6.609, 18.045], [5.597, 3.043, 23.952], [2.075, 9.392, 20.257], [2.108, 8.298, 23.931], [3.867, 8.247, 21.979], [0.344, 1.747, 23.567], [2.258, 1.619, 20.003], [3.858, 7.0, 23.567], [2.066, 4.127, 20.2], [9.104, 8.296, 23.945], [3.84, 9.411, 18.327], [2.104, 5.858, 23.991], [2.092, 3.045, 23.934], [5.604, 9.66, 22.463], [0.378, 7.902, 19.877], [9.1, 0.6, 23.992], [3.853, 0.275, 22.173], [5.608, 8.297, 23.942], [7.417, 2.857, 19.816], [5.623, 0.067, 18.55], [5.603, 4.409, 22.475], [6.739, 6.992, 17.935], [4.006, 2.687, 19.901], [8.978, 1.594, 20.116], [5.566, 5.417, 18.719], [5.595, 0.6, 23.99], [7.465, 1.306, 18.029], [3.818, 6.539, 18.347], [7.347, 1.746, 23.574], [5.748, 1.579, 19.988], [9.099, 9.659, 22.465], [7.35, 9.251, 18.559], [9.106, 5.853, 23.996], [3.858, 2.996, 21.986], [8.893, 9.74, 16.707], [3.855, 5.522, 22.182], [2.219, 0.331, 18.476], [0.27, 3.882, 18.137], [5.613, 4.119, 20.362], [7.33, 4.351, 18.42], [9.091, 3.043, 23.95], [7.346, 2.993, 21.989], [2.102, 9.664, 22.459], [9.2, 9.34, 20.335], [0.35, 5.521, 22.182], [3.772, 8.024, 19.84], [0.299, 1.077, 18.605], [0.31, 2.712, 19.869], [9.177, 4.078, 20.328], [9.045, 0.348, 14.273], [8.946, 7.294, 16.253], [2.152, 5.323, 18.505], [5.591, 6.782, 20.211], [0.348, 8.246, 21.982], [7.356, 7.0, 23.574], [7.96, 1.021, 15.914], [7.357, 8.244, 21.984], [0.511, 9.123, 18.188], [4.021, 3.071, 14.938], [6.376, 7.333, 15.271], [9.424, 2.372, 16.247], [7.269, 8.297, 16.628], [2.235, 4.543, 16.579], [2.05, 6.821, 20.089], [0.735, 4.378, 14.728], [5.428, 2.919, 13.792], [6.313, 9.976, 16.423], [6.686, 2.001, 14.807], [0.149, 7.99, 16.568], [3.602, 2.898, 16.752], [0.354, 0.153, 14.094], [0.979, 1.787, 14.54], [9.21, 5.203, 18.641], [4.638, 1.362, 12.843], [2.862, 4.595, 12.995], [0.684, 3.092, 16.12], [1.932, 1.84, 16.908], [2.327, 5.611, 14.577], [4.055, 4.01, 18.354], [5.537, 9.378, 20.287], [0.83, 9.48, 15.461], [4.079, 1.401, 18.137]]}, "structure_after_r2SCAN": {"cell_angstrom": [10.5, 10.5, 29.0], "elements": "O O O O O O Si Si Si O O O Si O Si Si Si Si O O O O O Si O O O Si O O Si O O O Si O O O Si O O Si O O O O O Si Si O Si O O O O O Si O O Si O Si O Si Si Si O O Si O O O O Hf Hf O Hf Hf O O Hf O O O Hf O O O O O O O Hf O Hf O O O O O Hf Hf O O O Hf Hf Hf O Hf O Hf O O O Hf O Hf O O O O O Hf O O O O O Hf O O Hf O Hf O O O Hf O O Hf Hf O O O O O Ta O O O Ta O O Ta Mg Ta O Mg O O Ta O Ta O O O O", "tags": "1100110000001101000110000111010110110110110000010000101110000101010101111222211212222121212221212122212221121111211212122121111222121111111122121111111111111111111111111", "positions_angstrom": [[0.7, 5.22, 11.671], [3.001, 5.143, 10.257], [2.245, 6.961, 5.788], [9.739, 0.756, 5.001], [0.099, 1.263, 10.451], [7.283, 10.107, 9.67], [4.377, 3.445, 6.569], [8.325, 4.834, 6.35], [2.793, 5.748, 6.716], [3.972, 4.904, 5.937], [1.731, 2.239, 8.64], [9.006, 8.667, 5.329], [5.056, 0.078, 11.999], [4.105, 9.367, 12.51], [6.05, 4.673, 8.578], [7.737, 0.151, 11.123], [5.438, 9.182, 6.406], [8.047, 7.608, 6.126], [8.058, 1.578, 6.772], [1.954, 2.954, 11.186], [3.813, 7.542, 10.633], [2.16, 9.079, 7.539], [0.265, 2.458, 6.578], [9.608, 6.411, 8.361], [4.755, 3.789, 8.13], [7.077, 3.841, 9.52], [2.709, 7.182, 13.134], [0.129, 10.242, 10.926], [3.973, 8.956, 5.73], [8.644, 4.22, 11.612], [6.451, 1.424, 6.65], [7.822, 1.774, 11.102], [6.302, 4.891, 14.161], [10.213, 9.863, 7.208], [9.886, 4.841, 10.791], [10.396, 3.723, 9.729], [1.187, 9.284, 5.131], [5.468, 5.949, 9.37], [5.676, 6.361, 14.249], [9.506, 5.06, 7.462], [9.404, 6.12, 9.927], [2.186, 4.529, 11.508], [5.422, 9.258, 8.049], [1.712, 4.614, 7.188], [3.032, 2.526, 6.456], [6.487, 8.022, 5.999], [5.645, 2.652, 5.938], [3.885, 6.316, 9.56], [9.346, 2.083, 5.912], [3.34, 6.514, 8.029], [2.411, 8.58, 6.003], [6.914, 4.845, 7.196], [6.638, 10.181, 12.218], [8.411, 7.38, 7.735], [0.644, 9.346, 9.715], [9.137, 9.908, 11.426], [0.946, 2.528, 9.998], [0.404, 7.352, 8.132], [8.251, 6.157, 5.413], [1.647, 2.975, 7.21], [6.047, 0.08, 5.846], [3.949, 7.767, 12.256], [5.942, 1.275, 8.183], [7.386, 3.344, 11.022], [10.173, 9.781, 5.587], [5.812, 10.441, 9.08], [8.738, 3.546, 5.428], [4.848, 0.21, 10.366], [0.667, 8.96, 8.152], [6.062, 3.59, 11.885], [1.06, 10.145, 12.261], [5.297, 7.018, 12.812], [1.452, 7.061, 15.372], [2.407, 4.471, 22.258], [9.404, 4.465, 22.264], [0.655, 0.33, 21.966], [0.66, 7.054, 23.359], [7.593, 7.933, 19.764], [4.282, 6.177, 15.112], [7.658, 5.58, 21.979], [9.391, 0.161, 18.547], [7.658, 0.331, 21.973], [5.909, 5.911, 23.79], [0.639, 3.051, 21.775], [4.156, 1.802, 23.359], [9.312, 6.943, 19.553], [2.405, 0.662, 23.776], [0.77, 6.726, 17.87], [5.904, 3.099, 23.744], [2.368, 9.464, 20.056], [2.415, 8.354, 23.722], [4.174, 8.304, 21.771], [0.651, 1.803, 23.358], [2.562, 1.694, 19.793], [4.165, 7.057, 23.358], [2.366, 4.2, 20.007], [9.411, 8.352, 23.736], [4.124, 9.507, 18.132], [2.411, 5.915, 23.782], [2.399, 3.101, 23.725], [5.91, 9.716, 22.254], [0.664, 7.991, 19.677], [9.407, 0.656, 23.784], [4.16, 0.331, 21.964], [5.915, 8.353, 23.734], [7.707, 2.929, 19.6], [5.908, 0.151, 18.345], [5.91, 4.466, 22.267], [6.979, 7.109, 17.73], [4.306, 2.764, 19.694], [9.274, 1.678, 19.925], [5.85, 5.502, 18.524], [5.902, 0.656, 23.782], [7.745, 1.422, 17.864], [4.104, 6.638, 18.163], [7.654, 1.803, 23.366], [6.038, 1.649, 19.797], [9.406, 9.716, 22.257], [7.652, 9.348, 18.364], [9.413, 5.909, 23.788], [4.164, 3.052, 21.778], [9.151, 9.853, 16.508], [4.162, 5.578, 21.974], [2.506, 0.439, 18.251], [0.554, 3.985, 17.969], [5.907, 4.187, 20.156], [7.616, 4.452, 18.225], [9.398, 3.1, 23.742], [7.652, 3.049, 21.781], [2.408, 9.72, 22.251], [9.501, 9.428, 20.135], [0.656, 5.577, 21.973], [4.06, 8.11, 19.634], [0.587, 1.175, 18.414], [0.606, 2.792, 19.673], [9.471, 4.158, 20.126], [9.293, 0.524, 14.118], [9.185, 7.406, 16.064], [2.435, 5.431, 18.33], [5.892, 6.842, 20.028], [0.654, 8.302, 21.773], [7.662, 7.056, 23.366], [8.188, 1.153, 15.739], [7.664, 8.301, 21.776], [0.762, 9.237, 18.012], [4.161, 3.284, 14.77], [6.615, 7.472, 15.06], [9.659, 2.491, 16.111], [7.52, 8.408, 16.425], [2.498, 4.669, 16.406], [2.337, 6.901, 19.899], [0.871, 4.552, 14.652], [5.596, 3.046, 13.687], [6.575, 10.111, 16.261], [6.872, 2.174, 14.734], [0.379, 8.127, 16.391], [3.855, 3.001, 16.588], [0.6, 0.312, 13.974], [1.233, 1.963, 14.384], [9.492, 5.294, 18.445], [4.816, 1.423, 12.846], [2.973, 4.655, 12.903], [0.909, 3.207, 15.96], [2.208, 1.964, 16.746], [2.545, 5.708, 14.467], [4.334, 4.109, 18.163], [5.837, 9.438, 20.076], [1.086, 9.638, 15.335], [4.379, 1.499, 17.928]]}, "run_times": ["melt and quench of 2 cells with the learned potential PET-MAD, 64 runs (169 atoms): 2,224 to 4,476 s each on 4 vCPUs (AMD EPYC, Intel Xeon).", "r²SCAN relaxation, 128 runs (169 atoms): 119 to 1,225 s each on 16 vCPUs (AMD EPYC, Intel Xeon).", "HSE06 single point, 4 runs (169 atoms): 440 to 830 s each on 16 vCPUs (AMD EPYC, Intel Xeon)."]}